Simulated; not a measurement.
{"formula": "RbNdTe2", "space_group": "R-3m", "property": "infrared spectrum", "method": {"name": "r²SCAN+rVV10, from the harmonic vibrations at Γ and the Born charges, with the response to a field in r²SCAN", "program": "our DFT code", "known_error": "In our tests of r²SCAN on 200 measured infrared and Raman lines of 41 crystals, half of the frequencies were within 1.6% and nine in ten within 7%, soft ones worst, but no intensity was compared with a measurement; none of those tests used our PAW files with 4f in the core."}, "notes": ["By symmetry, the optical modes are A1g + Eg, seen in Raman spectra alone; and 2A2u + 2Eu, seen in infrared spectra alone.", "Only a few kinds of bond are examined in naming a mode's motion, so it may also stretch others.", "The lines are at their harmonic, transverse frequencies. Stability away from Γ wasn't calculated. Intensities are areas, averaged over directions and for a mole of the formula as it's written. A relative one has the largest as 100, and is null where symmetry forbids the line. Brackets give the direction of the field that is absorbed. Only the main shares of the kinetic energy are given.", "The values leave out spin–orbit coupling.", "The remaining notes are on the crystal's structure and ground state.", "Nd is calculated as trivalent, with its 4f electrons held in the core, so their moment and levels are left out. Its PAW file is pslibrary's, regenerated with an added f projector that was set by agreement with VASP.", "The gap in r²SCAN+rVV10 is typically 20 to 30% too narrow, by our tests.", "With spin–orbit coupling a gap in r²SCAN+rVV10 is usually too narrow, so it needn't be nearer the real one than the gap without.", "The ground state's values with spin–orbit coupling are our DFT code's without it, plus the changes that VASP finds in r²SCAN, since our DFT code can't add it with our PAW files that hold 4f electrons in the core."], "caution": "The crystal's structure or ground state is in some doubt; see the notes after the results.", "values": {"infrared_active_lines": 4, "strongest_line_cm-1": 104, "its_intensity_km_per_mol": 553, "total_intensity_km_per_mol": 663, "highest_polar_longitudinal_frequency_cm-1": 161, "lines": [{"frequency_cm-1": 68, "symmetry": "Eu (⊥ c)", "relative_intensity": 0, "raman_active": false, "kinetic_energy": "Rb 78%, Nd 19%"}, {"frequency_cm-1": 93, "symmetry": "Eg", "relative_intensity": null, "raman_active": true, "kinetic_energy": "Te 100%"}, {"frequency_cm-1": 98, "symmetry": "A2u (∥ c)", "relative_intensity": 11, "raman_active": false, "kinetic_energy": "Rb 81%, Te 17%"}, {"frequency_cm-1": 104, "symmetry": "Eu (⊥ c)", "relative_intensity": 100, "raman_active": false, "kinetic_energy": "Nd 51%, Te 44%", "motion": "stretches Nd–Te"}, {"frequency_cm-1": 115, "symmetry": "A1g", "relative_intensity": null, "raman_active": true, "kinetic_energy": "Te 100%"}, {"frequency_cm-1": 147, "symmetry": "A2u (∥ c)", "relative_intensity": 9, "raman_active": false, "kinetic_energy": "Nd 68%, Te 30%", "motion": "stretches Nd–Te"}]}, "structure": {"cell": {"a": 4.608, "c": 25.35}, "sites": [["Rb", "3a", 0, 0, 0], ["Nd", "3b", 0, 0, 0.5], ["Te", "6c", 0, 0, 0.2361]], "relaxed_in": "r²SCAN+rVV10", "starting_structure": "a measured one from the Crystallography Open Database"}, "ground_state": {"method": "r²SCAN+rVV10", "program": "our DFT code", "energy_above_hull_meV_per_atom": 0, "magnetic_order_without_4f_moments": "none"}, "notes_on_the_results": {"notes": ["The Born charges, as means over directions and each element's atoms, are 1.28 for Rb, 3.67 for Nd and −2.47 for Te. A line's dipole needn't follow from the mean Born charges, since their principal values run from 0.99 to 1.86 for Rb, from 1.75 to 4.63 for Nd and from −2.81 to −1.80 for Te.", "The remaining notes are on the crystal's structure and ground state.", "The ground state's band edges weren't searched for again with spin–orbit coupling, so its gap with that may be too wide."]}, "run_times": {"this_property": ["Our DFT code, r²SCAN+rVV10 finite-difference Γ-point phonons with their ground state (4 atoms, 108 k-points): 48 s on 16 vCPUs (AMD EPYC).", "Our DFT code, r²SCAN DFPT permittivity and Born charges with their ground state (4 atoms, 108 k-points, 864-point k-mesh for the field's response in a reduced basis, 1,176-point k-mesh for the sum of the electric susceptibility): 4.4 min on 4 vCPUs (AMD EPYC).", "Together these used 30 vCPU-minutes."]}}